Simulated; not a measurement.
{"formula": "Ag3MnCl2F6", "space_group": "C2/m", "property": "relaxed structure and formation energy", "method": {"name": "r²SCAN+U (U = 1.7 eV on Mn)", "program": "dft", "known_error": "On oxides and halides with a U in our tests, it missed measured formation enthalpies by 0.03 eV per atom and volumes by 1% on average. Its competing phases and elements may have used any of our builds. Put on one zero, their energies agreed within 0.13 meV per atom in nine of ten, but about one magnetic run in fifty ended in another state."}, "notes": ["A learned potential took the relaxation's first steps, and DFT finished it. No distortion of lower symmetry was looked for, except any that an order of spins or orbitals brings, so the crystal may be unstable against one.", "The hull is built from a list of measured and predicted phases of these elements, in the same method. Most of those were relaxed by a learned potential and then loosely by DFT, which in a few left the potential's cell as it was.", "The energies of the metals with a U, and of O₂, F₂ and Cl₂, each have a shift that is fitted to measured formation enthalpies.", "In our tests on fluorides of Cr and Co, the method favoured the metal's higher valence by about 0.2 eV per metal atom, which bears on the energy above the hull.", "The states at the Fermi level are averaged over about 0.1 eV.", "A label such as Ag1 counts that element's sites, in the structure's order.", "The formation energy is relative to fcc Ag, Mn's fitted energy, Cl₂'s fitted energy and F₂'s fitted energy.", "Our list of phases has no other structure of this formula, so none was compared.", "r²SCAN+U can choose the wrong magnetic order, or give one to a crystal that really has none."], "caution": "Some of these results are doubtful; see the notes after them.", "values": {"formation_energy_eV_per_atom": -1.634, "energy_above_hull_meV_per_atom": 0, "band_gap_eV": 0.0, "states_at_fermi_level_per_eV_per_atom": 0.32, "unenhanced_sommerfeld_coefficient_mJ_per_K2_per_mol_of_atoms": 0.74, "density_g_per_cm3": 4.95, "volume_Å3_per_atom": 15.76, "magnetic_order": "antiferromagnetic", "kind_of_order_is_decided_in_this_method": false, "net_moment_μB_per_formula_unit": 0.0, "dimensions_of_bonding": 3, "is_polar": false, "nearest_neighbours_Å": {"Mn–F": 1.8, "Ag–F": 2.43, "Ag–Cl": 2.46}, "neighbours": {"Ag1": "4 F at 2.43 Å and 2 Cl at 2.46 Å [AgF₄Cl₂ octahedron, angles 80 to 100°]", "Ag2": "2 Cl at 2.48 Å, 4 F (2 at 2.55 and 2 at 2.56 Å) and 2 Ag at 3.18 Å", "Mn": "6 F (2 at 1.80 and 4 at 1.83 Å) [MnF₆ octahedron]", "Cl": "3 Ag (1 at 2.46 and 2 at 2.48 Å)", "F1": "1 Mn at 1.80 Å and 2 Ag at 2.55 Å", "F2": "1 Mn at 1.83 Å and 2 Ag at 2.43 and 2.56 Å"}, "shortest_distances_of_other_pairs_Å": {"Ag–Mn": 3.53}, "lowest_mixture_of_other_formulas": [{"formula": "Ag2MnF6", "space_group": "P4_2/mnm", "share_of_atoms": 0.6, "formation_energy_eV_per_atom": -2.002, "structure_is_from": "OQMD"}, {"formula": "Ag3Cl5", "space_group": "C2/m", "share_of_atoms": 0.267, "formation_energy_eV_per_atom": -0.569, "structure_is_by_analogy": true}, {"formula": "AgMnF6", "space_group": "P-1", "share_of_atoms": 0.133, "formation_energy_eV_per_atom": -2.082, "structure_is_from": "our own calculations"}], "energy_above_that_mixture_meV_per_atom": -3}, "structure": {"cell": {"a": 12.62, "b": 6.351, "c": 4.723, "beta": 91.96}, "sites": [["Ag", "2a", 0, 0, 0], ["Ag", "4f", 0.25, 0.25, 0.5], ["Mn", "2d", 0, 0.5, 0.5], ["Cl", "4i", 0.1858, 0, 0.858], ["F", "4i", 0.3815, 0, 0.2748], ["F", "8j", 0.0614, 0.2938, 0.2915]], "relaxed_in": "r²SCAN+U (U = 1.7 eV on Mn)", "before_relaxation": {"source": "a calculated one from the Alexandria database", "space_group": "C2/m", "cell": {"a": 12.667, "b": 6.537, "c": 4.956, "beta": 90.61}, "sites": [["Ag", "2a", 0, 0, 0], ["Ag", "4f", 0.25, 0.25, 0.5], ["Mn", "2d", 0, 0.5, 0.5], ["Cl", "4i", 0.1853, 0, 0.8356], ["F", "4i", 0.3798, 0, 0.2851], ["F", "8j", 0.0628, 0.2947, 0.2943]]}}, "notes_on_the_results": {"notes": ["Through its 2 Cl and 4 F, Ag1 shares corners with 8 Ag (Ag–F/Cl–Ag 114 to 122°) and 4 Mn. Through its 2 Cl and 4 F, Ag2 shares edges with 2 Ag and 2 Mn, and corners with 4 Ag (Ag–F/Cl–Ag 114 to 122°). Through its 6 F, Mn shares edges with 4 Ag, and corners with 4 Ag.", "The relaxed crystal is itself among the listed phases, one from Alexandria.", "The magnetic order is undecided, since the lowest states are too close to rank with confidence.", "In its magnetic order, a distortion strains the crystal by up to 0.5% and shifts atoms by up to 0.01 Å, which is averaged out in the structure that is given.", "Occupations of the d shells' natural orbitals, out of 1 for each spin, with U = 1.7 eV on Mn: Mn, majority 0.99 × 3, 0.42, 0.41 and minority 0.29, 0.28, 0.13 × 2, 0.12.", "The electrons with a U may settle in several states, and this is the lowest that a search found in this cell.", "Its Fermi level lies about 0.4 eV below a gap of about 1.4 eV, with 2 holes between them for every 24 atoms.", "The crystal comes out as a metal with its U, which suits insulators: a U favours moments, and an order of charges or orbitals that would open a gap can be missed."]}, "run_times": {"relaxation_and_ground_state": ["The learned potential PET-OMat, first guess at the structure, which DFT may not use (12 atoms): 13 s on 4 vCPUs (AMD EPYC).", "r²SCAN+U single point, 17 runs (12 atoms, spin-polarised): from 18 s (96 k-points, light settings) to 39 s (120 k-points, light settings) on 4 vCPUs (Intel Xeon), summing to 7.1 min.", "r²SCAN+U single point, 26 runs (spin-polarised): from 6 s (12 atoms, 90 k-points, light settings) to 1.7 min (24 atoms, 256 k-points) on 16 vCPUs, summing to 10 min.", "r²SCAN+U search for the lowest filling of the orbitals, 2 runs (spin-polarised, light settings): 35 s (24 atoms, 8 k-points) and 2.2 min (12 atoms, 18 k-points) on 4 vCPUs (Intel Xeon).", "r²SCAN+U relaxation, 2 runs (spin-polarised): 28 s (12 atoms, 192 k-points, 8 steps) and 4.3 min (24 atoms, 256 k-points, 6 steps) on 16 vCPUs.", "r²SCAN+U single point (12 atoms, 90 k-points, light settings): 26 s on 4 vCPUs (Intel Xeon).", "r²SCAN+U single point with band energies (24 atoms, 256 k-points, bands at 314 k-points, spin-polarised): 3.1 min on 16 vCPUs (Intel Xeon).", "Together these used 5.5 vCPU-hours."]}}